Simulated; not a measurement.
{"formula": "Sc4Pd2ZnIn", "space_group": "R-3m", "property": "electric field gradients and quadrupole couplings", "method": {"name": "r²SCAN", "program": "our DFT code", "known_error": "In our tests on 74 crystals, 83 quadrupole couplings of various elements lay typically 10% from the measured ones, and within 25% four times in five, though small ones can be far off."}, "notes": ["The gradients are for atoms at rest. Vzz is the tensor's principal value of largest size. A coupling is the size of eQVzz/h, for the isotope's tabulated quadrupole moment Q (Stone, IAEA, INDC(NDS)-0833, 2021). A site's number counts its element's sites in the structure's order.", "Spin–orbit coupling is left out, which can move the gradients at and beside In. In our tests it moved some heavy elements' by next to nothing, and Bi's in Bi₂Se₃ by over half.", "The gradient at Pd is what is left of large parts that cancel. In our repeats of gradients over 0.3 × 10²¹ V/m² that passed our other checks, our DFT code's and VASP's sizes differed by over a quarter at 3 of 36 sites of Pd and 12 of 55 of Pt."], "caution": "Some of these results are doubtful; see the notes after them.", "structure": {"cell": {"a": 4.767, "c": 23.356}, "sites": [["Sc", "6c", 0, 0, 0.1201], ["Sc", "6c", 0, 0, 0.3707], ["Pd", "6c", 0, 0, 0.2481], ["Zn", "3a", 0, 0, 0], ["In", "3b", 0, 0, 0.5]], "relaxed_in": "r²SCAN", "starting_structure": "a calculated one from the Alexandria database"}, "values": {"sites": {"Sc1": {"Vzz_1e21_V_per_m2": 0.37, "asymmetry": 0.0, "isotope": "45Sc", "quadrupole_coupling_size_MHz": 1.94, "highest_NQR_line_MHz": 0.417}, "Sc2": {"Vzz_1e21_V_per_m2": -0.41, "asymmetry": 0.0, "isotope": "45Sc", "quadrupole_coupling_size_MHz": 2.17, "highest_NQR_line_MHz": 0.466}, "Pd": {"Vzz_1e21_V_per_m2": -0.09, "asymmetry": 0.0, "isotope": "105Pd", "quadrupole_coupling_size_MHz": 1.39, "highest_NQR_line_MHz": 0.417}, "Zn": {"Vzz_1e21_V_per_m2": 0.9, "asymmetry": 0.0, "isotope": "67Zn", "quadrupole_coupling_size_MHz": 2.65, "highest_NQR_line_MHz": 0.795}, "In": {"Vzz_1e21_V_per_m2": -1.04, "asymmetry": 0.0, "Vzz_axis": "along c (towards a neighbouring Sc)", "isotope": "115In", "quadrupole_coupling_size_MHz": 19.4, "highest_NQR_line_MHz": 3.23}}}, "ground_state": {"method": "r²SCAN", "program": "our DFT code", "energy_above_hull_meV_per_atom": 52, "magnetic_order": "none"}, "notes_on_the_results": {"notes": ["By Löwdin's projections, In's p orbital along the axis of Vzz holds 1.02 electrons, and the two across it 1.00 each on average. These counts move charge from anions to cations, so they compare only between sites with like neighbours, and to about 0.03 electron. In our tests an imbalance of under 0.2 electron followed the gradient poorly.", "At Sc1, Sc2, Pd and Zn, a coarser mesh of k-points may change the gradient by up to a quarter, or by 0.04 × 10²¹ V/m² where it is small."]}, "run_times": {"this_property": ["Our DFT code, r²SCAN single point with electric field gradients, 2 runs (8 atoms): 9 s (1,323 k-points) and 18 s (2,916 k-points) on 16 vCPUs (AMD EPYC).", "Our DFT code, r²SCAN single point (8 atoms, 784 k-points): 26 s on 4 vCPUs (AMD EPYC).", "Together these used 8.9 vCPU-minutes."]}}